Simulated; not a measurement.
{"formula": "CoSi2", "space_group": "Fm-3m", "property": "relaxed structure and ground state", "method": {"name": "PBE0", "program": "dft", "in_general": "The crystal is relaxed with density functional theory in a plane-wave PAW code, using PBE0, a hybrid functional with a quarter of exact exchange, with spin. DFT starts from a learned potential's guess (PET-MAD or PET-OMat) where that lies near the starting structure, and from the starting structure too where the guess goes far. A few collinear magnetic orders are tried wherever a moment survives, and the relaxation keeps the starting symmetry unless such an order lowers it. All this is at 0 K, for perfectly ordered crystals, without zero-point energy, spin–orbit coupling, a Hubbard U or long-range dispersion forces. Here r²SCAN relaxes each crystal first and searches its magnetic orders. PBE0 then relaxes it again on a coarser k-mesh, and its energy is corrected to the usual mesh by the change that r²SCAN shows between the two. In HSE06, where we tested it, that leaves an error of about 2 meV per atom in an insulator, and up to 20 in a metal. Where both functionals give a crystal no moments and a gap of over 0.15 eV, and r²SCAN shows that the coarser mesh displaces its structure, that is corrected in the same way.", "caveats": ["The hcp Co that was compared keeps the crystal's symmetry. In our tests in HSE06, a state of its d orbitals with lower symmetry lay up to 0.11 eV per atom below that, though still above fcc Co."]}, "notes": ["PBE0 began from r²SCAN's result, and ran on a coarser k-mesh. Its energy is corrected to the usual mesh by the change that r²SCAN shows between the two, which in a metal leaves it uncertain by 5 to 20 meV per atom.", "The hcp Co that was compared keeps the crystal's symmetry. In our tests in HSE06, a state of its d orbitals with lower symmetry lay up to 0.11 eV per atom below that, though still above fcc Co."], "structure": {"cell": {"a": 5.293}, "sites": [["Co", "4a", 0, 0, 0], ["Si", "8c", 0.25, 0.25, 0.25]], "relaxed_in": "PBE0", "starting_structure": "a measured one from the Crystallography Open Database", "before_relaxation": {"space_group": "Fm-3m", "cell": {"a": 5.365}, "sites": [["Co", "4a", 0, 0, 0], ["Si", "8c", 0.25, 0.25, 0.25]]}}, "values": {"volume_Å3_per_atom": 12.36, "density_g_per_cm3": 5.15, "formation_energy_eV_per_atom": -0.269, "band_gap_eV": 0.0, "magnetic_order": "none"}, "measured": ["Measured at an unlisted temperature: a = 5.365 Å (Comptes Rendus Hebdomadaires des Seances de l'Academie des Sciences 231, 626, 1950; COD 1008148). The relaxed volume is 4.0% smaller."], "notes_on_the_results": {"notes": ["Relaxed CoSi₂: space group Fm-3m, 3 atoms in the primitive cell, 12.36 Å³ per atom, 5.15 g/cm³", "Neighbours: Co has 8 Si at 2.29 Å [cube]. Si has 4 Co at 2.29 Å and 6 Si at 2.65 Å. The shortest Co–Co distance is 3.74 Å.", "Formation energy: −0.269 eV per atom, from ferromagnetic fcc Co (space group Fm-3m; PBE0 puts this form 130 meV per atom lower than hcp Co) and Si (space group Fd-3m).", "Magnetism: no moments. No lower state with moments came from a search in r²SCAN, or from a start with high spins in PBE0.", "r²SCAN had relaxed the crystal to 12.51 Å³ per atom.", "Band gap (PBE0): none, so it is a metal."]}, "run_times": {"this_calculation": ["r²SCAN single point, 6 runs (3 atoms): from 2 s (1,024 k-points, light settings) to 8 s (6×6×6 k-mesh, spin-polarised) on 4 vCPUs, summing to 28 s.", "r²SCAN relaxation, 2 runs (3 atoms): 9 s (18×18×18 k-mesh, 3 steps) and 13 s (1,024 k-points, 4 steps) on 4 vCPUs.", "PBE0 single point, 3 runs (3 atoms, 8×8×8 k-mesh): from 9 s to 30 s (spin-polarised) on 16 vCPUs, summing to 57 s.", "PBE0 relaxation (3 atoms, 8×8×8 k-mesh, 4 steps): 33 s on 16 vCPUs (AMD EPYC).", "Together these used 27 vCPU-minutes."]}}